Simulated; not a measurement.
{"formula": "Rb3Y2ScSe6", "space_group": "C2/m", "property": "orbital make-up of the electronic states", "method": {"name": "r²SCAN+rVV10, with Löwdin's projections of the states", "program": "our DFT code", "known_error": "In our tests on 61 crystals, our DFT code and VASP agreed within 0.05 eV on a centre and 1 point on a share nine times in ten, but another choice of orbitals often changes a share by 10 to 60% of itself, and typically moves a centre by 0.1 eV, or by 0.3 for an early metal's d and 0.7 for a metal's p."}, "notes": ["Our DFT code projects the states on free atoms' orbitals, made orthogonal by Löwdin's method, and our own script averages over energy, so counts and shares are approximate.", "A shell's centre is the mean energy of the middle 80% of its filled states, over all its element's atoms, and its marks are the means around their 10% and 90% points. Its count includes its share of the bonds, so a formally empty shell has one too.", "Energies are from the valence-band top, and states are counted down to −17 eV. A shell may have gaps between its marks, so its centre is a mean and needn't be a level. Weight in a distant band can pull a mark far out, and the centre too.", "The shares of the highest filled and the lowest empty state are means over any states that are degenerate with them. Those within 0.3 eV can differ, since a flatter band nearby can outweigh that state.", "The rest of the states lies in shells that aren't named, such as most elements' outer s, or in no orbital, as between the atoms. Most metals' empty p shells aren't projected on, so their neighbours' counts and shares take in part of that weight.", "The d shells of Y and Sc are wide enough to take in part of the neighbours' states, so their weight in the filled states can be too high.", "These states are calculated without spin–orbit coupling, which would split Rb 4p and Se 4p.", "The remaining notes are on the crystal's structure and ground state.", "The gap in r²SCAN+rVV10 is typically 20 to 30% too narrow, by our tests."], "structure": {"cell": {"a": 7.16, "b": 12.403, "c": 8.234, "beta": 106.86}, "sites": [["Rb", "2a", 0, 0, 0], ["Rb", "4g", 0, 0.3303, 0], ["Y", "4h", 0, 0.1664, 0.5], ["Sc", "2d", 0, 0.5, 0.5], ["Se", "4i", 0.2436, 0, 0.6952], ["Se", "8j", 0.2254, 0.3392, 0.6939]], "relaxed_in": "r²SCAN+rVV10", "starting_structure": "a calculated one from the Alexandria database"}, "values": {"filled_shells": {"Rb 4p": {"electrons_per_atom": 6.0, "centre_eV": -10.65, "lower_mark_eV": -11.2, "upper_mark_eV": -10.4}, "Y 4d": {"electrons_per_atom": 1.7, "centre_eV": null, "lower_mark_eV": null, "upper_mark_eV": -1.1}, "Sc 3d": {"electrons_per_atom": 1.5, "centre_eV": null, "lower_mark_eV": null, "upper_mark_eV": -1.1}, "Se 4p": {"electrons_per_atom": 4.9, "centre_eV": -1.64, "lower_mark_eV": -2.8, "upper_mark_eV": -0.6}}, "shares_within_0.3_eV_of_the_valence_band_top_percent": {"Se 4p": 95, "Y 4d": 2, "Sc 3d": 1, "the rest": 2}, "shares_within_0.3_eV_of_the_conduction_band_bottom_percent": {"Sc 3d": 41, "Y 4d": 37, "Se 4p": 7, "the rest": 15}, "shares_of_the_highest_filled_state_percent": {"Se 4p": 99, "the rest": 1}, "shares_of_the_lowest_empty_state_percent": {"Y 4d": 41, "Sc 3d": 36, "Se 4p": 5, "the rest": 18}}, "ground_state": {"method": "r²SCAN+rVV10", "program": "our DFT code", "energy_above_hull_meV_per_atom": 6, "magnetic_order": "none"}, "notes_on_the_results": {"notes": ["Part of Y 4d lies far down, among the s bands, which pull its lower mark down to −10.9 eV, and can pull its centre too, which comes out at −2.73 eV, so neither is given as a value.", "Part of Sc 3d lies far down, among the s bands, which pull its lower mark down to −7.1 eV, and can pull its centre too, which comes out at −1.86 eV, so neither is given as a value.", "The highest energy at which Rb 4p holds most of the states is −10.19 eV, and the next band begins 6.80 eV above that."]}, "run_times": {"this_property": ["Our DFT code, r²SCAN+rVV10 single point with density of states (12 atoms, 100 k-points, 700-point k-mesh for the density of states): 69 s on 16 vCPUs (Intel Xeon)."]}}